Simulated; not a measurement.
{"series": "Sb through openings in monolayer 1H-WS₂", "what_changes": "the opening", "about": "These values are gathered from the members' own records, and the series may have further members that aren't given here. A pair of members is compared in the methods that have both. The methods disagree on it if two put it in opposite orders, each by more than any stated margin, and it's otherwise too close to tell if one is within that margin. Signs are counted likewise. A percentage is null where the mean size is within the margin. Agreement between methods doesn't show that they're right.", "quantities": [{"quantity": "the barrier for one neutral atom to pass through, from where it lands on the upper face (0 where it falls into the opening; a low one can hide a deep trap, as it leaves out the energy to get away), in eV", "methods_and_checks": ["Plane-wave PAW DFT in our DFT code, on a neutral, free-standing sheet. r²SCAN+rVV10 (in TaS₂ and NbS₂, rev-vdW-DF2) relaxed the minima and paths, which the learned potential PET-MAD-S 1.6 proposed, and the other functionals are single points at its structures. The barriers are unchecked, as we found no measured one for a metal's passage through a known opening. Against related measurements, mostly on supported sheets or bulk crystals, r²SCAN+rVV10 missed two of our marks. Taking a top under the free atom's energy plus 0.3 eV as passable, it gave 4 of 5 reported outcomes (3 of them inferred with DFT's help), but not the only one that was blocked, Au at bilayer silica. For K on graphene it gave a binding 46% (0.46 eV) stronger, and a height just over 7% lower, than those on graphite, against marks of 25% and 7%. It met our marks on 6 bond lengths in graphene's holes (1.2% off on average; 4 are EXAFS fits of N-doped carbon powders) and on adatoms' sites and magnetism (5 of 6 right, but not Co's site). The search can miss a lower path or minimum. A second one, with other random starts and twice the effort, moved 5 of 58 random cases' barriers by over 0.1 eV: one down by 0.4 eV (53%), and four up by 8 to 14%. Another learned potential led DFT to a barrier over 0.1 eV lower in 2 of 27 (by 4 to 5%), and to such a deeper minimum in 1 of 28 (by 7% of its binding). Cells about twice as large moved 10 barriers by 0.05 eV on average (1.5% of their mean, but 45% of the smallest), and their binding energies by up to 7%, though the cases that depend most on the k-mesh weren't among them. In 4 cases VASP, on the same structures, differed by up to 0.02 eV in the barrier (at most 8%) and up to 0.13 eV in the binding energy (29% of that one)."], "members": [{"member": "O in place of one S of the upper face", "note": "In r²SCAN+rVV10 the cell's moment is 3 μB at the upper landing and 1 at the top, so the barrier assumes that the spin changes freely on the way.", "r²SCAN+rVV10": 7.34, "HSE06+rVV10": 6.82, "rev-vdW-DF2": 7.13, "RPBE": 7.76}, {"member": "no defect", "note": "In r²SCAN+rVV10 the cell's moment is 3 μB at the upper landing and 1 at the top, so the barrier assumes that the spin changes freely on the way.", "r²SCAN+rVV10": 8.04, "HSE06+rVV10": 7.58, "rev-vdW-DF2": 7.7, "RPBE": 8.48}, {"member": "one S vacancy in the upper face", "r²SCAN+rVV10": 7.96, "HSE06+rVV10": 7.93, "rev-vdW-DF2": 7.91, "RPBE": 7.88}, {"member": "one W vacancy", "note": "A trap lies on the path, out of which the atom has to climb about 2.6 eV in r²SCAN+rVV10, more than the barrier from above. In r²SCAN+rVV10 the cell's moment is 3 μB at the upper landing and 1 at the top, so the barrier assumes that the spin changes freely on the way. In r²SCAN+rVV10 the opening holds the atom 3.5 eV more tightly than the perfect sheet does, so getting away costs more than passing.", "r²SCAN+rVV10": 1.5, "HSE06+rVV10": 1.4, "rev-vdW-DF2": 1.28, "RPBE": 1.48}, {"member": "two S vacancies, one in each face and as close as they can be", "r²SCAN+rVV10": 4.37, "HSE06+rVV10": 4.0, "rev-vdW-DF2": 4.59, "RPBE": 4.97}, {"member": "two neighbouring S vacancies in the upper face", "r²SCAN+rVV10": 7.08, "HSE06+rVV10": 7.2, "rev-vdW-DF2": 6.92, "RPBE": 6.83}, {"member": "a vacancy of one W and three of its S neighbours (cut from the upper face)", "note": "In r²SCAN+rVV10 the opening holds the atom 2.3 eV more tightly than the perfect sheet does, so getting away costs more than passing.", "r²SCAN+rVV10": 1.43, "HSE06+rVV10": 1.45, "rev-vdW-DF2": 1.4, "RPBE": 1.28}, {"member": "two neighbouring empty S columns", "r²SCAN+rVV10": 3.75, "HSE06+rVV10": 3.41, "rev-vdW-DF2": 3.92, "RPBE": 4.3}, {"member": "a vacancy of one W and all its six S neighbours", "note": "From above the atom relaxes as far as it does from below, so no barrier was found on the way in. What holds it back is the depth of its minimum. In r²SCAN+rVV10 the opening holds the atom 6.9 eV more tightly than the perfect sheet does, so getting away costs more than passing. ", "r²SCAN+rVV10": 0.0}], "agreement": {"margin": 0.1, "all methods": {"on_each_member's_sign": {"agree": 8, "disagree": 0}, "on_each_pair's_order": {"agree": 25, "disagree": 3}}, "HSE06+rVV10 against r²SCAN+rVV10": {"on_each_member's_sign": {"agree": 8, "disagree": 0}, "on_each_pair's_order": {"agree": 25, "disagree": 1, "too_close_to_tell": 2}, "mean_difference": -0.21, "mean_absolute_difference_as_percent_of_the_mean_size": 4.7, "mean_absolute_difference_in_changes_between_members_as_percent_of_their_mean_size": 8.8}, "rev-vdW-DF2 against r²SCAN+rVV10": {"on_each_member's_sign": {"agree": 8, "disagree": 0}, "on_each_pair's_order": {"agree": 26, "disagree": 0, "too_close_to_tell": 2}, "mean_difference": -0.0775, "mean_absolute_difference_as_percent_of_the_mean_size": 3.4, "mean_absolute_difference_in_changes_between_members_as_percent_of_their_mean_size": 7.1}, "RPBE against r²SCAN+rVV10": {"on_each_member's_sign": {"agree": 8, "disagree": 0}, "on_each_pair's_order": {"agree": 26, "disagree": 0, "too_close_to_tell": 2}, "mean_difference": 0.189, "mean_absolute_difference_as_percent_of_the_mean_size": 6.1, "mean_absolute_difference_in_changes_between_members_as_percent_of_their_mean_size": 12.4}}}, {"quantity": "the atom's binding energy in the deepest minimum that was found at the opening with the sheet's atoms in their places, from the free atom (positive where it binds), in eV", "methods_and_checks": ["Plane-wave PAW DFT in our DFT code, on a neutral, free-standing sheet. r²SCAN+rVV10 (in TaS₂ and NbS₂, rev-vdW-DF2) relaxed the minima and paths, which the learned potential PET-MAD-S 1.6 proposed, and the other functionals are single points at its structures. The barriers are unchecked, as we found no measured one for a metal's passage through a known opening. Against related measurements, mostly on supported sheets or bulk crystals, r²SCAN+rVV10 missed two of our marks. Taking a top under the free atom's energy plus 0.3 eV as passable, it gave 4 of 5 reported outcomes (3 of them inferred with DFT's help), but not the only one that was blocked, Au at bilayer silica. For K on graphene it gave a binding 46% (0.46 eV) stronger, and a height just over 7% lower, than those on graphite, against marks of 25% and 7%. It met our marks on 6 bond lengths in graphene's holes (1.2% off on average; 4 are EXAFS fits of N-doped carbon powders) and on adatoms' sites and magnetism (5 of 6 right, but not Co's site). The search can miss a lower path or minimum. A second one, with other random starts and twice the effort, moved 5 of 58 random cases' barriers by over 0.1 eV: one down by 0.4 eV (53%), and four up by 8 to 14%. Another learned potential led DFT to a barrier over 0.1 eV lower in 2 of 27 (by 4 to 5%), and to such a deeper minimum in 1 of 28 (by 7% of its binding). Cells about twice as large moved 10 barriers by 0.05 eV on average (1.5% of their mean, but 45% of the smallest), and their binding energies by up to 7%, though the cases that depend most on the k-mesh weren't among them. In 4 cases VASP, on the same structures, differed by up to 0.02 eV in the barrier (at most 8%) and up to 0.13 eV in the binding energy (29% of that one)."], "members": [{"member": "O in place of one S of the upper face", "r²SCAN+rVV10": 0.34, "HSE06+rVV10": 0.38, "rev-vdW-DF2": 0.39, "RPBE": -0.13}, {"member": "no defect", "r²SCAN+rVV10": 0.23, "HSE06+rVV10": 0.28, "rev-vdW-DF2": 0.28, "RPBE": -0.09}, {"member": "one S vacancy in the upper face", "r²SCAN+rVV10": 3.0, "HSE06+rVV10": 3.42, "rev-vdW-DF2": 3.11, "RPBE": 2.07}, {"member": "one W vacancy", "r²SCAN+rVV10": 3.68, "HSE06+rVV10": 4.58, "rev-vdW-DF2": 3.64, "RPBE": 2.58}, {"member": "two S vacancies, one in each face and as close as they can be", "note": "In r²SCAN+rVV10 a minimum with an atom of the sheet out of its place lies 0.29 eV deeper.", "r²SCAN+rVV10": 2.65, "HSE06+rVV10": 3.07, "rev-vdW-DF2": 2.77, "RPBE": 1.8}, {"member": "two neighbouring S vacancies in the upper face", "r²SCAN+rVV10": 3.13, "HSE06+rVV10": 3.57, "rev-vdW-DF2": 3.23, "RPBE": 2.21}, {"member": "a vacancy of one W and three of its S neighbours (cut from the upper face)", "r²SCAN+rVV10": 2.52, "HSE06+rVV10": 2.91, "rev-vdW-DF2": 2.7, "RPBE": 1.71}, {"member": "two neighbouring empty S columns", "r²SCAN+rVV10": 3.15, "HSE06+rVV10": 3.58, "rev-vdW-DF2": 3.22, "RPBE": 2.25}, {"member": "a vacancy of one W and all its six S neighbours", "r²SCAN+rVV10": 7.12, "HSE06+rVV10": 7.37, "rev-vdW-DF2": 7.26, "RPBE": 6.39}], "agreement": {"margin": 0.1, "all methods": {"on_each_member's_sign": {"agree": 7, "disagree": 1, "too_close_to_tell": 1}, "on_each_pair's_order": {"agree": 33, "disagree": 0, "too_close_to_tell": 3}}, "HSE06+rVV10 against r²SCAN+rVV10": {"on_each_member's_sign": {"agree": 9, "disagree": 0}, "on_each_pair's_order": {"agree": 34, "disagree": 0, "too_close_to_tell": 2}, "mean_difference": 0.371, "mean_absolute_difference_as_percent_of_the_mean_size": 12.9, "mean_absolute_difference_in_changes_between_members_as_percent_of_their_mean_size": 12.7}, "rev-vdW-DF2 against r²SCAN+rVV10": {"on_each_member's_sign": {"agree": 9, "disagree": 0}, "on_each_pair's_order": {"agree": 34, "disagree": 0, "too_close_to_tell": 2}, "mean_difference": 0.0867, "mean_absolute_difference_as_percent_of_the_mean_size": 3.3, "mean_absolute_difference_in_changes_between_members_as_percent_of_their_mean_size": 3.4}, "RPBE against r²SCAN+rVV10": {"on_each_member's_sign": {"agree": 7, "disagree": 1, "too_close_to_tell": 1}, "on_each_pair's_order": {"agree": 33, "disagree": 0, "too_close_to_tell": 3}, "mean_difference": -0.781, "mean_absolute_difference_as_percent_of_the_mean_size": 27.2, "mean_absolute_difference_in_changes_between_members_as_percent_of_their_mean_size": 12.6}}}]}